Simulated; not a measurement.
{"formula": "PbMoO4", "space_group": "I4_1/a", "property": "relaxed structure and ground state", "method": {"name": "r²SCAN", "program": "ABINIT 10.8.3", "in_general": "The crystal is relaxed with density functional theory in ABINIT, a plane-wave PAW code, using r²SCAN, a meta-GGA functional, with spin. DFT starts from a learned potential's guess (PET-MAD or PET-OMat) where that lies near the starting structure, and from the starting structure too where the guess goes far. A few collinear magnetic orders are tried wherever a moment survives, and the relaxation keeps the starting symmetry unless such an order lowers it. All this is at 0 K, for perfectly ordered crystals, without zero-point energy, spin–orbit coupling, a Hubbard U or long-range dispersion forces. ABINIT's PAW files are the JTH set, which was made with PBE.", "caveats": ["Spin–orbit coupling, which is left out, may narrow this gap. In our tests on 186 insulators with lead, pooled over methods from PBE and r²SCAN to hybrids and G₀W₀, it took 0.3 eV off the gap in the median, and up to 1.4.", "With this program's PAW files, the formation energies of some oxides, nitrides and fluorides lay 0.04 to 0.07 eV per atom from another program's in tests."]}, "values": {"volume_Å3_per_atom": 14.98, "density_g_per_cm3": 6.78, "formation_energy_eV_per_atom": -1.966, "band_gap_eV": 3.0, "least_direct_gap_eV": 3.14, "magnetic_order": "none"}, "structure": {"origin_choice": 2, "cell": {"a": 5.458, "c": 12.068}, "sites": [["Pb", "4a", 0, 0.25, 0.125], ["Mo", "4b", 0, 0.25, 0.625], ["O", "16f", 0.1385, 0.0167, 0.7064]], "relaxed_in": "r²SCAN", "starting_structure": "a measured one from the Crystallography Open Database", "before_relaxation": {"space_group": "I4_1/a", "origin_choice": 2, "cell": {"a": 5.431, "c": 12.106}, "sites": [["Pb", "4a", 0, 0.25, 0.125], ["Mo", "4b", 0, 0.25, 0.625], ["O", "16f", 0.1366, 0.0148, 0.7061]]}}, "measured": ["Measured at an unlisted temperature: a = 5.431 Å and c = 12.106 Å (Leciejewicz, Zeitschrift für Kristallographie 121, 158, 1965; COD 9008105). The relaxed volume is 0.7% larger. In the measured cell, the relaxed fractional coordinates put every atom within 0.02 Å of its measured place."], "notes_on_the_results": {"notes": ["Relaxed PbMoO₄: space group I4_1/a, 12 atoms in the primitive cell, 14.98 Å³ per atom, 6.78 g/cm³", "Neighbours: Pb has 8 O (4 at 2.61 and 4 at 2.64 Å) [PbO₈ triangular dodecahedron]. Mo has 4 O at 1.78 Å [MoO₄ tetrahedron]. O has 1 Mo at 1.78 Å and 2 Pb at 2.61 and 2.64 Å. The shortest Pb–Mo distance is 3.86 Å.", "Formation energy: −1.966 eV per atom, from fcc Pb (space group Fm-3m), bcc Mo (space group Im-3m) and O₂ molecules.", "Magnetism: no moments survive from a start with parallel spins.", "Band gap (r²SCAN): 3.00 eV, indirect, from a point near k = (0.33, 0.41, 0) to a point near k = (0.47, 0.03, 0.08). The least direct gap is 3.14 eV, at a point near k = (0.47, 0.01, 0). Spin–orbit coupling, which is left out, may narrow this gap. In our tests on 186 insulators with lead, pooled over methods from PBE and r²SCAN to hybrids and G₀W₀, it took 0.3 eV off the gap in the median, and up to 1.4. Here k is in the reciprocal axes of the conventional cell."]}, "run_times": {"this_calculation": ["ABINIT, r²SCAN single point (12 atoms, 32 k-points, spin-polarised, light settings): 4.1 min on 16 vCPUs (AMD EPYC).", "The learned potential PET-OMat, finite-difference Hessian to precondition DFT's relaxation, 2 runs (12 atoms): 8 to 10 s each on 4 vCPUs (AMD EPYC).", "ABINIT, r²SCAN relaxation, 2 runs (12 atoms, 3 steps): 6.5 min (32 k-points) and 15 min (128 k-points) on 16 vCPUs (AMD EPYC).", "ABINIT, r²SCAN single point with band energies (12 atoms, 75 k-points, bands at 93 k-points): 6.2 min on 16 vCPUs (AMD EPYC).", "Together these used 8.5 vCPU-hours."]}}